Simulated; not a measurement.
{"material": "amorphous AlPO₄ on 4H-SiC", "family": "amorphous insulators on GaN and silicon carbide", "design": {"channel": "4H-SiC", "host": "P", "guest": "Al", "share": 0.5, "nitrogen": 0}, "what": "one cell of amorphous AlPO₄", "formula": "Al19O76P19", "method": "Quenched from the melt with the learned potential PET-MAD, which also gave the vibrations, and relaxed with its cell in r²SCAN (our DFT code). The gap with vibrations is from one snapshot, so its difference from the gap at rest is noisy. A gap is at Γ. It passes over one filled level for every 20 anions, and up to as many empty ones that are spread over fewer than ten atoms. The optical permittivity is from r²SCAN in VASP.", "check_against_measurements": {"summary": "Barriers for holes were compared with 18 photoemission values from three groups, mostly of simple oxides on GaN. A change of insulator within one group's values was 0.63 eV off, against 1.03 eV for predicting no change, but among the metal oxides alone it was hardly better than predicting no change. Barriers for electrons failed the same check (1.6 eV off, no better than no change), and oxynitrides, the interface's own dipole and the other properties are unchecked.", "properties": {"barrier for holes": {"bar": "missed, with an error in a change of 0.63 eV, where 0.5 was allowed and predicting no change gives 1.03", "least_change_taken_as_resolved": "0.65 eV"}}, "failed": {"barrier for electrons": "an error in a change of 1.63 eV, against a bar of 0.50 and 1.60 for predicting no change"}}, "known_limit": "Against 12 measured cases on GaN and SiC, ten of this method's conduction edges were within about 0.8 eV, as often high as low. MgO's was about 3 eV too low, and that of an oxide of Al and Ti 1.5 eV too high. So a change in the barrier for electrons between insulators was no better than predicting none.", "caveats": ["By our own rule, a cell is partly crystallised if its cations' strongest Bragg peak is over half a perfect crystal's. Glassy ones have 0.15 to 0.4 of it, and some lie between.", "The hybrid's gaps of these glasses can miss those of real films by about 2 eV either way. Silica's is 9.9 eV against a measured 8.9 (Afanas'ev and Stesmans, 2000), and MgO's barriers on GaN are 2.3 eV for holes and 0.1 for electrons, against a measured 1.2 and 2.8 (Supardan and colleagues, 2019)."], "quench_ps": 13.8, "partly_crystallised": false, "density_g_cm3": 2.282, "optical_permittivity_zz": 2.187, "gap_ev": {"r2scan": 5.24, "hse06": 6.327, "dielectric_dependent_pbe0": 9.228, "dielectric_dependent_pbe0_with_vibrations": 8.977}, "cations": {"Al": {"anions_around": 4.105, "median_bond_angstrom": 1.777}, "P": {"anions_around": 4.0, "median_bond_angstrom": 1.529}}, "largest_force_left_ev_angstrom": 0.021, "structure_from_learned_potential": {"lattice_angstrom": [[11.973, 0.0, 0.0], [0.0, 11.973, 0.0], [0.0, 0.0, 11.973]], "sites_fractional": [["P", 0.3781, 0.53, 0.721], ["Al", 0.4352, 0.7735, 0.9361], ["Al", 0.6453, 0.1244, 0.6851], ["Al", 0.9627, 0.9692, 0.3533], ["P", 0.4926, 0.944, 0.5136], ["O", 0.4452, 0.1118, 0.2919], ["O", 0.582, 0.2256, 0.6011], ["O", 0.4973, 0.8662, 0.6276], ["P", 0.8932, 0.5023, 0.0653], ["O", 0.5098, 0.8391, 0.8321], ["O", 0.5239, 0.2259, 0.1083], ["O", 0.2565, 0.1111, 0.1862], ["Al", 0.7983, 0.5787, 0.2699], ["O", 0.4509, 0.8805, 0.4191], ["O", 0.6669, 0.2233, 0.2992], ["O", 0.0278, 0.5021, 0.733], ["O", 0.3051, 0.5101, 0.2858], ["O", 0.735, 0.8676, 0.0707], ["O", 0.4719, 0.5495, 0.7957], ["Al", 0.0466, 0.5348, 0.588], ["O", 0.1041, 0.3711, 0.3346], ["P", 0.9146, 0.7343, 0.4581], ["Al", 0.6446, 0.3709, 0.3157], ["Al", 0.733, 0.9152, 0.4527], ["O", 0.3419, 0.2004, 0.7117], ["O", 0.5811, 0.3954, 0.0028], ["O", 0.3023, 0.6888, 0.44], ["O", 0.1834, 0.5582, 0.5498], ["O", 0.0105, 0.4091, 0.5181], ["Al", 0.2357, 0.3897, 0.261], ["O", 0.9751, 0.8268, 0.3938], ["P", 0.2311, 0.6245, 0.8876], ["P", 0.6621, 0.3077, 0.5424], ["O", 0.4081, 0.8668, 0.0545], ["O", 0.7557, 0.271, 0.9975], ["O", 0.6843, 0.6606, 0.2307], ["O", 0.9834, 0.6668, 0.5411], ["P", 0.8373, 0.994, 0.735], ["O", 0.4271, 0.0472, 0.5518], ["P", 0.4426, 0.772, 0.1331], ["O", 0.6546, 0.0316, 0.1784], ["P", 0.2637, 0.6598, 0.5566], ["O", 0.5992, 0.3777, 0.4567], ["P", 0.5034, 0.3511, 0.1044], ["P", 0.7071, 0.386, 0.9735], ["O", 0.1687, 0.316, 0.7193], ["O", 0.5151, 0.6571, 0.3492], ["O", 0.0672, 0.0428, 0.423], ["O", 0.1042, 0.352, 0.9312], ["P", 0.0394, 0.3207, 0.4307], ["P", 0.1619, 0.1087, 0.4723], ["O", 0.8365, 0.0584, 0.0593], ["O", 0.8952, 0.5885, 0.1569], ["O", 0.377, 0.597, 0.6101], ["O", 0.1827, 0.3564, 0.1239], ["O", 0.011, 0.1677, 0.0815], ["Al", 0.3246, 0.0687, 0.653], ["O", 0.8989, 0.6898, 0.7589], ["O", 0.2283, 0.7515, 0.6295], ["O", 0.3578, 0.4034, 0.683], ["O", 0.9478, 0.3945, 0.1003], ["O", 0.7194, 0.3825, 0.6301], ["O", 0.5429, 0.8119, 0.2096], ["O", 0.3221, 0.278, 0.3028], ["O", 0.5447, 0.4063, 0.2111], ["O", 0.1269, 0.2345, 0.4903], ["O", 0.6175, 0.9844, 0.5087], ["O", 0.8261, 0.8036, 0.5339], ["Al", 0.3659, 0.6325, 0.3221], ["P", 0.3229, 0.1517, 0.2803], ["Al", 0.5704, 0.1427, 0.2223], ["O", 0.9425, 0.2488, 0.4], ["O", 0.9316, 0.5438, 0.9527], ["O", 0.308, 0.7237, 0.8905], ["O", 0.8266, 0.0174, 0.3956], ["O", 0.7545, 0.2358, 0.4916], ["O", 0.1121, 0.6644, 0.8774], ["Al", 0.058, 0.3067, 0.0636], ["P", 0.2916, 0.309, 0.7512], ["Al", 0.8053, 0.1811, 0.3648], ["P", 0.6033, 0.7318, 0.2966], ["O", 0.1944, 0.066, 0.5867], ["O", 0.9162, 0.3072, 0.7784], ["O", 0.859, 0.0613, 0.8405], ["O", 0.5598, 0.0262, 0.7495], ["O", 0.9743, 0.9999, 0.2095], ["O", 0.8617, 0.1742, 0.2269], ["O", 0.3615, 0.9669, 0.7531], ["O", 0.8563, 0.6556, 0.3805], ["O", 0.267, 0.1032, 0.3987], ["O", 0.9423, 0.9368, 0.686], ["Al", 0.7582, 0.1432, 0.9143], ["Al", 0.8661, 0.8043, 0.6885], ["Al", 0.7781, 0.3324, 0.7542], ["P", 0.4826, 0.9255, 0.7445], ["O", 0.4868, 0.6859, 0.0464], ["O", 0.7248, 0.4271, 0.8565], ["O", 0.7765, 0.065, 0.6462], ["O", 0.2585, 0.5558, 0.7762], ["O", 0.3886, 0.3855, 0.0717], ["O", 0.3154, 0.3294, 0.8735], ["O", 0.7624, 0.8884, 0.7532], ["Al", 0.0468, 0.3618, 0.7935], ["Al", 0.2551, 0.3931, 0.9959], ["O", 0.7623, 0.4731, 0.0547], ["O", 0.6996, 0.2098, 0.7942], ["Al", 0.9855, 0.6071, 0.8306], ["O", 0.7642, 0.4459, 0.3022], ["P", 0.9253, 0.101, 0.1481], ["P", 0.7115, 0.9867, 0.0722], ["O", 0.352, 0.7271, 0.2081], ["O", 0.6702, 0.8094, 0.3726], ["O", 0.2471, 0.5413, 0.9814], ["O", 0.6606, 0.0475, 0.9708]]}, "structure_after_r2scan": {"lattice_angstrom": [[11.917, -0.077, -0.101], [-0.077, 11.509, 0.157], [-0.101, 0.157, 12.296]], "sites_fractional": [["P", 0.3786, 0.5395, 0.724], ["Al", 0.4373, 0.7789, 0.9465], ["Al", 0.6458, 0.1302, 0.6803], ["Al", 0.9624, 0.9707, 0.3578], ["P", 0.4976, 0.9354, 0.5277], ["O", 0.4421, 0.0941, 0.2868], ["O", 0.5917, 0.2309, 0.5867], ["O", 0.5049, 0.8561, 0.6414], ["P", 0.8944, 0.5139, 0.0624], ["O", 0.5202, 0.8354, 0.8437], ["O", 0.5227, 0.2237, 0.1102], ["O", 0.2423, 0.0879, 0.2013], ["Al", 0.8016, 0.5779, 0.2651], ["O", 0.4538, 0.8688, 0.4376], ["O", 0.659, 0.217, 0.3051], ["O", 0.0306, 0.4994, 0.7332], ["O", 0.3073, 0.5092, 0.2792], ["O", 0.719, 0.8564, 0.0648], ["O", 0.4736, 0.559, 0.7973], ["Al", 0.0487, 0.5263, 0.5899], ["O", 0.108, 0.374, 0.3328], ["P", 0.9115, 0.7262, 0.4586], ["Al", 0.6448, 0.3719, 0.3107], ["Al", 0.7327, 0.913, 0.4531], ["O", 0.3443, 0.1971, 0.72], ["O", 0.5813, 0.3984, 0.9999], ["O", 0.2991, 0.6834, 0.4373], ["O", 0.1863, 0.5539, 0.5572], ["O", 0.0137, 0.4019, 0.5129], ["Al", 0.2361, 0.3854, 0.2556], ["O", 0.972, 0.8216, 0.3936], ["P", 0.2299, 0.6349, 0.8827], ["P", 0.6734, 0.3201, 0.5339], ["O", 0.412, 0.879, 0.0565], ["O", 0.756, 0.2731, 0.9899], ["O", 0.6824, 0.6588, 0.2324], ["O", 0.9817, 0.658, 0.5409], ["P", 0.8336, 0.9957, 0.7349], ["O", 0.4333, 0.0429, 0.5624], ["P", 0.4374, 0.7798, 0.1382], ["O", 0.6535, 0.0259, 0.1756], ["P", 0.2637, 0.6631, 0.5533], ["O", 0.6098, 0.3945, 0.4492], ["P", 0.505, 0.3541, 0.1015], ["P", 0.7068, 0.3929, 0.9681], ["O", 0.1669, 0.3092, 0.7267], ["O", 0.513, 0.6532, 0.3467], ["O", 0.0733, 0.0321, 0.4294], ["O", 0.103, 0.3504, 0.9323], ["P", 0.0462, 0.3161, 0.4264], ["P", 0.1702, 0.0998, 0.4757], ["O", 0.8335, 0.048, 0.0638], ["O", 0.8941, 0.6002, 0.1528], ["O", 0.3789, 0.6077, 0.6136], ["O", 0.1833, 0.355, 0.1213], ["O", 0.0039, 0.1676, 0.0849], ["Al", 0.3295, 0.063, 0.6589], ["O", 0.8902, 0.681, 0.7501], ["O", 0.2264, 0.7636, 0.6131], ["O", 0.3554, 0.4078, 0.6903], ["O", 0.9496, 0.402, 0.0983], ["O", 0.727, 0.3934, 0.625], ["O", 0.5412, 0.8171, 0.2121], ["O", 0.3222, 0.2679, 0.2949], ["O", 0.5485, 0.4117, 0.2039], ["O", 0.1379, 0.2315, 0.4857], ["O", 0.6231, 0.9782, 0.5193], ["O", 0.825, 0.7994, 0.5314], ["Al", 0.3627, 0.6355, 0.3217], ["P", 0.3194, 0.1353, 0.283], ["Al", 0.5674, 0.1346, 0.2224], ["O", 0.9525, 0.2371, 0.3915], ["O", 0.9359, 0.5588, 0.9539], ["O", 0.3088, 0.7373, 0.892], ["O", 0.8264, 0.02, 0.3979], ["O", 0.7679, 0.2537, 0.4825], ["O", 0.1116, 0.6765, 0.8647], ["Al", 0.0556, 0.3089, 0.0625], ["P", 0.2913, 0.3072, 0.7579], ["Al", 0.806, 0.1857, 0.3606], ["P", 0.6025, 0.731, 0.2957], ["O", 0.2007, 0.0589, 0.5899], ["O", 0.9104, 0.3077, 0.7859], ["O", 0.8486, 0.0548, 0.8437], ["O", 0.5653, 0.0279, 0.7514], ["O", 0.969, 0.0003, 0.2181], ["O", 0.85, 0.1776, 0.2216], ["O", 0.3678, 0.9578, 0.7586], ["O", 0.851, 0.6447, 0.3843], ["O", 0.2756, 0.0923, 0.4061], ["O", 0.9401, 0.9383, 0.6921], ["Al", 0.7491, 0.1443, 0.9073], ["Al", 0.8601, 0.8022, 0.6819], ["Al", 0.7748, 0.343, 0.7535], ["P", 0.4905, 0.92, 0.7523], ["O", 0.4746, 0.6849, 0.0592], ["O", 0.7211, 0.438, 0.8532], ["O", 0.7818, 0.0798, 0.6492], ["O", 0.2598, 0.5675, 0.7753], ["O", 0.3896, 0.3895, 0.0679], ["O", 0.3148, 0.3282, 0.877], ["O", 0.7543, 0.8864, 0.7402], ["Al", 0.046, 0.3558, 0.7978], ["Al", 0.2546, 0.3931, 0.995], ["O", 0.7634, 0.4821, 0.0467], ["O", 0.6915, 0.2173, 0.7902], ["Al", 0.9851, 0.6083, 0.8252], ["O", 0.7721, 0.4357, 0.2887], ["P", 0.9168, 0.1004, 0.1512], ["P", 0.7058, 0.9815, 0.0711], ["O", 0.3453, 0.7422, 0.2139], ["O", 0.6707, 0.8102, 0.3697], ["O", 0.242, 0.5463, 0.9749], ["O", 0.6545, 0.0492, 0.9728]]}, "run_times": ["r²SCAN and HSE06 on the channel's crystal in our DFT code (8 atoms): 8 s on 16 vCPUs (Intel Xeon).", "melt, quench and vibrations of the glass with PET-MAD, 6 runs (114 atoms): 1,860 to 2,666 s each on 4 vCPUs (AMD EPYC, Intel Xeon).", "r²SCAN relaxation of the glass in our DFT code, 6 runs (114 atoms): 264 to 468 s each on 16 vCPUs (AMD EPYC, Intel Xeon).", "levels of the glass in our DFT code, once with HSE06 and twice with dielectric-dependent PBE0, 6 runs (114 atoms): 201 to 422 s each on 16 vCPUs (AMD EPYC).", "melt and quench of the insulator on the channel with PET-MAD, 10 runs (288 atoms): 722 to 8,036 s each on 16 vCPUs (AMD EPYC, Intel Xeon).", "r²SCAN relaxation of the stack in our DFT code, 10 runs (384 atoms): 205 to 614 s each on 16 vCPUs (AMD EPYC, Intel Xeon)."]}